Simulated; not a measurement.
{"formula": "Si5H8Cl4", "space_group": "I-4", "property": "electric field gradients and quadrupole couplings", "method": {"name": "r²SCAN+rVV10", "program": "dft", "known_error": "In our tests on 74 crystals, 83 quadrupole couplings of various elements lay typically 10% from the measured ones, and within 25% four times in five, though small ones can be far off."}, "notes": ["The gradients are for atoms at rest. Vzz is the tensor's principal value of largest size. A coupling is the size of eQVzz/h, for the isotope's tabulated quadrupole moment Q (Stone, IAEA, INDC(NDS)-0833, 2021). A site's number counts its element's sites in the structure's order.", "Our tests had no ²H.", "The remaining notes are on the crystal's structure and ground state.", "In a crystal of molecules, the gap in r²SCAN+rVV10 was typically 35 to 45% narrower than by G₀W₀ in our tests."], "values": {"sites": {"Si1": {"Vzz_1e21_V_per_m2": -0.031, "asymmetry": 0.0}, "Si2": {"Vzz_1e21_V_per_m2": 7.45, "asymmetry": 0.29}, "H1": {"Vzz_1e21_V_per_m2": 1.4, "asymmetry": 0.03, "isotope": "2H", "quadrupole_coupling_size_MHz": 0.096, "highest_NQR_line_MHz": 0.073}, "H2": {"Vzz_1e21_V_per_m2": 1.38, "asymmetry": 0.04, "isotope": "2H", "quadrupole_coupling_size_MHz": 0.095, "highest_NQR_line_MHz": 0.073}, "Cl": {"Vzz_1e21_V_per_m2": 19.0, "asymmetry": 0.14, "Vzz_axis": "towards a neighbouring Si", "isotope": "35Cl", "quadrupole_coupling_size_MHz": 37.6, "highest_NQR_line_MHz": 18.9}}}, "structure": {"cell": {"a": 9.075, "c": 6.914}, "sites": [["Si", "2a", 0, 0, 0], ["Si", "8g", 0.0681, 0.1945, 0.2051], ["H", "8g", 0.0094, 0.174, 0.4029], ["H", "8g", 0.0267, 0.3412, 0.1286], ["Cl", "8g", 0.193, 0.7033, 0.7636]], "relaxed_in": "r²SCAN+rVV10", "starting_structure": "a measured one from the Crystallography Open Database"}, "ground_state": {"method": "r²SCAN+rVV10", "program": "dft", "energy_above_hull_meV_per_atom": 32, "magnetic_order": "none"}, "notes_on_the_results": {"notes": ["Among the atoms of Cl, Vzz lies along 4 different directions.", "By Löwdin's projections, Cl's p orbital along the axis of Vzz holds 1.56 electrons, and the two across it 1.92 each on average. These counts move charge from anions to cations, so they compare only between sites with like neighbours, and to about 0.03 electron. In our tests such counts followed large changes of a gradient, but not always those of about 10%."]}, "run_times": {"this_property": ["r²SCAN+rVV10 single point with electric field gradients (17 atoms, 160 k-points): 7 s on 16 vCPUs (AMD EPYC).", "r²SCAN+rVV10 single point (17 atoms, 160 k-points): 9 s on 16 vCPUs (AMD EPYC).", "Together these used 4.3 vCPU-minutes."]}}